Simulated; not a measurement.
{"material": "amorphous SiO₂/largely crystalline HfO₂ with an oxide layer of Ge", "family": "dipole layers between amorphous silica and largely crystalline hafnia", "design": {"dopant": "Ge", "codopant": null, "share": 50}, "added_cations_1e14_per_cm2": {"Ge": 7.26}, "method": "Learned potentials made this structure. NEP89 quenched the two films, and PET-MAD relaxed them, and then, with every mass set to 25 u, melted the middle of the stack at 5000 K, held it at 3200 K for 4.5 ps, cooled it to 1400 K in 9 ps and then to 100 K, and relaxed it. r²SCAN at 500 eV (PAW, Γ point, dipole correction) then relaxed it for up to 12 steps, towards 0.12 eV/Å. Atoms tagged 0 stayed where the potentials put them, and those tagged 2 moved as one body. The undoped stacks' and crystalline oxides' values were calculated beforehand in the DFT code, with the same PAW files. A threshold shift is the vacuum step of a blank, which is the same stack with a layer of HfO₂, less this stack's.", "check_against_measurements": "This method missed its check: for six elements, differences between mean shifts were 0.32 V off, where 0.25 was allowed and predicting no change gives 0.44. That supports a large change's direction, and not its size. The other quantities are unchecked. No measured shift was compared for Ge.", "limits": "There is no silicon channel, gate metal or fixed charge, and the layer was put at the interface by hand. The potentials have no explicit long-range electrostatics. PET-MAD's energies favour large dipoles more than r²SCAN's do, so it probably exaggerates differences between layers. The slab's free faces can set its gap. The melt's height is fixed by an assumed volume for each oxide, which the added thickness mostly repeats.", "note": "This is one small glass. Its step scatters from glass to glass by 0.6 to 1.2 V, depending on the layer, so only the mean of many is a prediction. A state's shares are as the DFT code divides it among the atoms, and another division would give other shares.", "zero_of_the_shifts": "The blank only adds HfO₂ to HfO₂, which should shift nothing, yet its vacuum step lies 0.26 ± 0.05 V from that of the stack with no layer, for an unknown cause. So the zero of these shifts is unsure by about that much, and those from the blank were mostly more negative than the measured ones.", "threshold_shift_of_all_cells_V": {"mean": 0.011, "standard_error": 0.078, "cells": 122, "mean_from_the_stack_with_no_layer": 0.277}, "r2SCAN": {"vacuum_step_hafnia_less_silica_eV": -1.695, "slab_gap_eV": 3.98, "highest_filled_state_shares": {"O": 0.96, "Si": 0.0, "Hf": 0.04, "Ge": 0.0}, "lowest_empty_state_shares": {"O": 0.45, "Si": 0.0, "Hf": 0.53, "Ge": 0.02}, "threshold_shift_V": 0.679, "largest_force_left_eV_per_angstrom": 0.081, "dopants": {"Ge": {"effective_coordination_number": 4.05, "oxygen_bond_angstrom": 1.753, "share_of_its_oxygens_on_Si": 0.23, "share_of_its_oxygens_on_Hf": 0.7}}, "Si_O_Si_bridges": 43, "oxygens_on_one_Si": 10, "O_O_bonds": 0}, "structure_from_the_learned_potentials": {"cell_angstrom": [10.5, 10.5, 29.0], "elements": "O Si O O O Si Si Si Si O O Si O O O O Si O O O O O O Si O Si O O O O O Si O O O O Si O O Si O O Si O Si Si O O O Si Si Si Si O Si Si O Si O O O Si Si O O O O O O O O O O Hf O O O Hf Hf Hf O O O Hf O O O O Hf Hf Hf Hf O Hf Hf O O O O O Hf Hf O O O Hf Hf Hf O O O O O O O Hf O O O O O O O Hf O O Hf Hf Hf O O Hf O O O O Hf O O O O O O Hf O O O Ge O O O O Ge O O O Ge Ge O Ge O O O O Ge Ge O Ge", "tags": "100111011111110000011000110101110111101010111000010100011101000001110001222211122121211111112122112221212221222211121112211212122111221122112212111111111111111111111111", "positions_angstrom": [[6.517, 2.045, 9.824], [4.524, 10.298, 5.741], [1.972, 4.996, 6.287], [3.225, 0.104, 9.609], [10.271, 4.676, 10.566], [0.828, 1.986, 12.327], [3.104, 3.962, 6.857], [10.153, 7.02, 12.316], [5.284, 7.697, 10.586], [1.111, 9.183, 9.595], [7.796, 4.952, 15.509], [9.066, 9.03, 14.149], [0.983, 1.071, 10.973], [9.087, 2.442, 10.124], [4.598, 0.019, 7.379], [3.506, 0.895, 5.078], [0.924, 6.164, 6.752], [7.426, 4.479, 6.134], [9.435, 8.549, 8.451], [0.807, 5.918, 12.589], [4.616, 6.46, 9.781], [1.912, 10.171, 6.682], [0.801, 6.593, 8.321], [9.848, 1.529, 6.085], [10.285, 8.252, 13.385], [6.428, 5.84, 15.377], [3.828, 8.836, 5.517], [7.653, 0.906, 11.893], [4.62, 3.964, 6.19], [1.566, 3.397, 12.072], [7.436, 4.36, 10.646], [0.189, 7.877, 9.253], [3.237, 8.404, 8.035], [2.33, 9.722, 11.93], [6.405, 6.59, 13.93], [2.404, 5.336, 10.612], [1.895, 10.281, 10.502], [7.57, 10.186, 7.334], [9.821, 2.389, 12.794], [2.565, 8.672, 6.561], [7.734, 8.69, 13.285], [9.697, 3.078, 6.492], [6.183, 3.648, 9.851], [4.446, 8.087, 11.887], [7.321, 7.208, 12.743], [2.15, 1.126, 5.961], [9.974, 0.565, 7.398], [9.91, 5.659, 6.368], [6.497, 2.114, 6.721], [3.761, 5.085, 9.786], [7.138, 0.727, 6.151], [7.901, 1.367, 10.38], [8.919, 4.444, 6.84], [8.658, 4.427, 8.458], [4.135, 9.626, 8.664], [8.916, 4.042, 9.995], [5.331, 8.95, 9.533], [1.136, 4.815, 11.447], [6.092, 4.233, 8.336], [9.302, 0.129, 14.158], [2.488, 2.455, 6.856], [8.942, 10.105, 8.216], [6.124, 3.7, 6.793], [1.508, 7.546, 6.078], [8.492, 1.073, 5.306], [8.696, 6.36, 12.592], [8.468, 0.054, 9.671], [10.239, 7.405, 10.735], [3.309, 4.565, 8.322], [6.03, 0.002, 5.205], [0.724, 1.404, 5.228], [4.735, 3.973, 10.5], [3.56, 2.691, 22.104], [5.31, 3.808, 22.386], [0.063, 5.218, 21.904], [5.303, 5.179, 23.855], [1.868, 2.681, 16.314], [1.611, 2.617, 18.494], [7.081, 10.302, 19.744], [7.063, 1.225, 23.495], [7.06, 10.468, 21.913], [1.95, 4.588, 17.857], [1.809, 10.428, 23.867], [8.322, 5.149, 17.39], [7.057, 7.942, 22.096], [5.332, 9.143, 20.212], [1.875, 9.629, 20.273], [8.962, 8.562, 15.738], [3.73, 10.487, 19.859], [10.08, 6.369, 20.036], [1.443, 6.642, 17.78], [3.43, 4.238, 16.246], [3.548, 5.219, 21.904], [5.563, 2.615, 18.656], [8.814, 3.806, 22.388], [8.807, 5.181, 23.856], [5.579, 1.913, 16.862], [5.331, 6.423, 19.649], [8.815, 10.429, 23.865], [5.31, 10.429, 23.868], [5.308, 9.059, 22.396], [3.414, 5.176, 19.648], [3.557, 10.467, 21.912], [1.578, 6.211, 19.849], [0.062, 2.692, 22.106], [3.554, 6.47, 23.489], [1.81, 3.809, 22.392], [0.024, 10.018, 19.466], [0.062, 10.469, 21.908], [0.056, 7.943, 22.099], [5.314, 2.372, 23.915], [1.802, 7.622, 23.919], [5.43, 1.096, 19.981], [0.165, 8.063, 18.905], [10.096, 5.824, 18.036], [3.561, 1.222, 23.495], [3.326, 1.686, 18.789], [2.067, 3.64, 20.212], [3.919, 2.669, 14.791], [1.813, 2.371, 23.922], [5.308, 7.619, 23.917], [8.067, 6.378, 19.525], [5.31, 4.03, 20.351], [7.055, 6.472, 23.484], [4.3, 4.117, 18.036], [7.053, 5.218, 21.9], [5.645, 1.174, 15.0], [8.808, 9.06, 22.392], [0.062, 1.22, 23.496], [6.79, 9.085, 18.062], [2.344, 5.958, 15.766], [5.216, 7.737, 18.001], [7.064, 2.692, 22.102], [8.804, 7.621, 23.916], [10.475, 1.736, 19.457], [7.563, 1.778, 19.278], [1.806, 9.06, 22.392], [3.556, 7.942, 22.105], [6.714, 7.296, 11.238], [6.944, 4.263, 18.55], [1.807, 5.18, 23.866], [8.811, 2.372, 23.922], [9.012, 4.049, 20.283], [0.056, 6.473, 23.489], [3.407, 6.757, 18.233], [2.751, 8.182, 13.886], [1.828, 8.334, 16.508], [9.023, 2.71, 19.132], [4.606, 7.904, 16.055], [6.87, 10.296, 15.675], [6.643, 6.606, 16.877], [3.118, 0.189, 15.674], [3.696, 9.279, 12.89], [9.309, 3.356, 17.551], [4.688, 0.017, 13.564], [3.831, 9.462, 18.084], [8.46, 1.434, 13.334], [2.48, 1.688, 14.992], [1.229, 0.304, 17.853], [2.462, 9.898, 17.071], [5.025, 5.064, 15.459], [8.929, 10.41, 18.021], [8.776, 9.339, 20.353], [1.548, 1.279, 13.613], [7.989, 9.616, 16.797], [3.086, 7.505, 15.393], [7.16, 2.147, 14.214], [6.678, 5.353, 20.012]]}, "structure_after_r2SCAN": {"cell_angstrom": [10.5, 10.5, 29.0], "elements": "O Si O O O Si Si Si Si O O Si O O O O Si O O O O O O Si O Si O O O O O Si O O O O Si O O Si O O Si O Si Si O O O Si Si Si Si O Si Si O Si O O O Si Si O O O O O O O O O O Hf O O O Hf Hf Hf O O O Hf O O O O Hf Hf Hf Hf O Hf Hf O O O O O Hf Hf O O O Hf Hf Hf O O O O O O O Hf O O O O O O O Hf O O Hf Hf Hf O O Hf O O O O Hf O O O O O O Hf O O O Ge O O O O Ge O O O Ge Ge O Ge O O O O Ge Ge O Ge", "tags": "100111011111110000011000110101110111101010111000010100011101000001110001222211122121211111112122112221212221222211121112211212122111221122112212111111111111111111111111", "positions_angstrom": [[6.486, 1.999, 9.802], [4.524, 10.298, 5.741], [1.972, 4.996, 6.287], [3.217, 0.082, 9.617], [10.28, 4.564, 10.559], [0.78, 1.846, 12.319], [3.104, 3.962, 6.857], [10.105, 6.887, 12.272], [5.281, 7.622, 10.552], [1.106, 9.126, 9.571], [7.661, 4.615, 15.41], [8.948, 8.822, 14.091], [0.98, 0.978, 10.95], [9.055, 2.379, 10.111], [4.598, 0.019, 7.379], [3.506, 0.895, 5.078], [0.924, 6.164, 6.752], [7.426, 4.479, 6.134], [9.435, 8.549, 8.451], [0.769, 5.807, 12.586], [4.532, 6.439, 9.75], [1.912, 10.171, 6.682], [0.801, 6.593, 8.321], [9.848, 1.529, 6.085], [10.207, 8.112, 13.339], [6.3, 5.517, 15.279], [3.828, 8.836, 5.517], [7.584, 0.851, 11.885], [4.62, 3.964, 6.19], [1.512, 3.278, 12.148], [7.432, 4.289, 10.642], [0.165, 7.842, 9.246], [3.237, 8.404, 8.035], [2.308, 9.527, 11.87], [6.348, 6.313, 13.851], [2.393, 5.201, 10.65], [1.892, 10.196, 10.487], [7.57, 10.186, 7.334], [9.776, 2.222, 12.812], [2.565, 8.672, 6.561], [7.629, 8.477, 13.212], [9.697, 3.078, 6.492], [6.174, 3.606, 9.835], [4.534, 7.956, 11.923], [7.256, 6.982, 12.674], [2.15, 1.126, 5.961], [9.974, 0.565, 7.398], [9.91, 5.659, 6.368], [6.497, 2.114, 6.721], [3.741, 5.036, 9.795], [7.138, 0.727, 6.151], [7.858, 1.315, 10.376], [8.919, 4.444, 6.84], [8.658, 4.427, 8.458], [4.135, 9.626, 8.664], [8.906, 3.98, 9.98], [5.312, 8.919, 9.549], [1.12, 4.688, 11.47], [6.092, 4.233, 8.336], [9.192, -0.082, 14.142], [2.488, 2.455, 6.856], [8.942, 10.105, 8.216], [6.124, 3.7, 6.793], [1.508, 7.546, 6.078], [8.492, 1.073, 5.306], [8.666, 6.184, 12.538], [8.449, 0.009, 9.677], [10.207, 7.317, 10.708], [3.309, 4.565, 8.322], [6.03, 0.002, 5.205], [0.724, 1.404, 5.228], [4.735, 3.939, 10.496], [3.356, 2.21, 22.018], [5.106, 3.327, 22.3], [-0.14, 4.737, 21.818], [5.1, 4.698, 23.768], [1.756, 2.29, 16.259], [1.442, 2.197, 18.408], [6.888, 9.851, 19.665], [6.859, 0.744, 23.409], [6.857, 9.988, 21.827], [1.782, 4.19, 17.77], [1.605, 9.948, 23.781], [8.148, 4.705, 17.303], [6.854, 7.461, 22.01], [5.132, 8.675, 20.109], [1.683, 9.161, 20.194], [8.825, 8.258, 15.644], [3.53, 10.037, 19.774], [9.906, 5.907, 19.951], [1.259, 6.232, 17.683], [3.297, 3.889, 16.163], [3.345, 4.738, 21.818], [5.36, 2.166, 18.618], [8.61, 3.326, 22.302], [8.603, 4.701, 23.77], [5.429, 1.492, 16.827], [5.152, 5.974, 19.563], [8.612, 9.948, 23.779], [5.107, 9.949, 23.782], [5.104, 8.579, 22.31], [3.228, 4.752, 19.551], [3.354, 9.986, 21.826], [1.395, 5.781, 19.758], [-0.141, 2.211, 22.02], [3.35, 5.989, 23.403], [1.607, 3.328, 22.306], [-0.164, 9.559, 19.384], [-0.142, 9.989, 21.822], [-0.147, 7.463, 22.013], [5.11, 1.891, 23.829], [1.599, 7.141, 23.833], [5.237, 0.626, 19.922], [-0.017, 7.62, 18.809], [9.916, 5.377, 17.945], [3.358, 0.742, 23.409], [3.151, 1.26, 18.737], [1.873, 3.208, 20.123], [3.824, 2.32, 14.771], [1.609, 1.891, 23.836], [5.105, 7.139, 23.831], [7.895, 5.925, 19.49], [5.109, 3.581, 20.273], [6.852, 5.992, 23.398], [4.124, 3.688, 17.956], [6.849, 4.737, 21.814], [5.593, 0.92, 14.936], [8.605, 8.579, 22.306], [-0.141, 0.74, 23.41], [6.588, 8.704, 17.939], [2.185, 5.575, 15.643], [5.035, 7.32, 17.931], [6.861, 2.212, 22.015], [8.6, 7.141, 23.83], [10.298, 1.301, 19.355], [7.369, 1.328, 19.222], [1.603, 8.579, 22.306], [3.352, 7.462, 22.019], [6.7, 7.101, 11.146], [6.758, 3.82, 18.469], [1.603, 4.699, 23.78], [8.608, 1.892, 23.836], [8.823, 3.565, 20.197], [-0.147, 5.993, 23.403], [3.229, 6.334, 18.135], [2.668, 7.865, 13.783], [1.663, 7.925, 16.402], [8.835, 2.246, 19.022], [4.441, 7.505, 15.98], [6.748, 9.97, 15.572], [6.485, 6.219, 16.817], [2.926, -0.226, 15.581], [3.616, 9.046, 12.88], [9.089, 2.897, 17.439], [4.563, -0.192, 13.563], [3.651, 9.046, 17.993], [8.416, 1.27, 13.348], [2.397, 1.318, 14.947], [1.064, -0.131, 17.792], [2.286, 9.483, 16.978], [4.894, 4.734, 15.357], [8.763, 9.99, 17.958], [8.58, 8.882, 20.271], [1.475, 1.034, 13.543], [7.811, 9.246, 16.712], [2.931, 7.125, 15.281], [7.13, 1.944, 14.272], [6.493, 4.895, 19.927]]}, "run_times": ["melt and quench of 2 cells with the learned potential PET-MAD, 64 runs (168 atoms): 2,081 to 5,471 s each on 4 vCPUs (AMD EPYC, Intel Xeon).", "r²SCAN relaxation, 127 runs (168 atoms): 105 to 749 s each on 16 vCPUs (AMD EPYC, Intel Xeon).", "HSE06 single point, 4 runs (168 atoms): 431 to 1,491 s each on 16 vCPUs (AMD EPYC, Intel Xeon)."]}